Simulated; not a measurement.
{"formula": "In3GaO6", "space_group": "Ia-3", "property": "point defect", "of": {"defect": "Ga on In's site"}, "method": {"name": "HSE06 supercell at one k-point, with the atoms held where r²SCAN left them after a search in PBEsol, and corrected for its size", "program": "VASP 6.6.1, with our DFT code for the band gap and the permittivities, and pydefect 0.10.1 for the correction", "known_error": "This sort of defect wasn't checked systematically, but donors' levels deeper than 0.1 eV were 0.3 eV from measured ones on average, and anion vacancies' 0.5 eV."}, "notes": ["An electron that might trap itself beside it wasn't sought. This Ga has no valence electron left to give once the defect's charge is 0, so at +2 the further holes are on the host's atoms, some of which may have formed a new bond. Only the nearest neighbours are listed, so longer bonds may be left out.", "The remaining notes are on the crystal's structure and ground state.", "The gap of an oxide of Zn, Cd, In or tetravalent Sn in r²SCAN is often half the real one."], "caution": "Some of these results are doubtful; see the notes after them.", "values": {"host_band_gap_eV": 2.75, "stable_charges": [2, 0], "transition_levels": [{"charges": "+2/0", "above_valence_band_eV": 0.68, "below_conduction_band_eV": 2.07}]}, "structure": {"cell": {"a": 9.935}, "sites": [["In", "24d", 0.2864, 0, 0.25], ["Ga", "8a", 0, 0, 0], ["O", "48e", 0.0868, 0.1331, 0.6291]], "relaxed_in": "r²SCAN", "starting_structure": "an ordered model of a disordered alloy, made by putting other elements into a structure from the Materials Project or the Crystallography Open Database and relaxing it with the learned potential PET-OMat"}, "ground_state": {"method": "r²SCAN", "program": "our DFT code", "energy_above_hull_meV_per_atom": 39, "magnetic_order": "none"}, "notes_on_the_results": {"notes": ["Charges from +2 to −2 were calculated, in a supercell of 80 atoms whose images lie 9.9 Å apart. There, at one mean-value k-point, away from Γ, VASP relaxed 14 defect structures with PBEsol, and then, with r²SCAN, the best at each charge that the defect held. A relaxation stops, often at its first step in the second functional, once it is predicted to gain under 4 meV more in the first or 8 meV in the second, and that gain is counted. One that runs out of steps may have up to 50 meV left. The size correction (after Kumagai and Oba) uses a static permittivity of 11.2.", "VASP then ran HSE06 on three of the defect's structures and on the perfect cell, with the atoms held. Those are the states that were stable in r²SCAN or might become so, and the hybrid hasn't tested any other charge. The valence-band top is the perfect cell's highest level, moved by r²SCAN's step from its k-point to the true top, and the gap of 2.7 eV is HSE06's by our DFT code.", "As the Fermi level rises through the gap, the defect's charge goes from +2 to 0. (+2/0) lies 0.68 eV above the valence-band top and 2.07 eV below the conduction-band bottom. It takes more than one electron at once (negative U), and there the charge +1 lies 0.33 eV higher. No negative state was found to be stable in the gap.", "Counting from the valence-band top, the study from r²SCAN's energies, in the same gap, has (+2/0) at 0.59 eV.", "At a charge of 0, it has 6 O at 2.01 to 2.10 Å, where In had 6 O at 2.13 to 2.22 Å. At a charge of +2, it has 6 O at 1.93 to 2.10 Å, where In had 6 O at 2.13 to 2.22 Å, and lies 0.3 Å off the site, and 2 O atoms have moved 0.6 to 0.7 Å off their sites.", "At a charge of +2, HSE06 leaves a force of 1.2 eV/Å, net of any in the perfect cell, on an atom, so that state might gain up to some tenths of an eV by relaxing.", "In the study in r²SCAN, but for the move of the valence-band top to HSE06's, the last hole at a charge of +2 is bound hardly more deeply, if at all, than one that traps itself in the perfect crystal, which gains 0.35 eV with its self-interaction avoided. So it may belong or pass to the host, and that charge may not be stable. HSE06 often makes so wide a gap too narrow, by a few tenths of an eV or, in the widest, by over 2 eV, so levels may lie further from one edge or both than is given, and one just inside the true gap may be missed.", "The remaining notes are on the crystal's structure and ground state.", "Another structure of this formula, one from Alexandria in space group R-3, lies 19 meV per atom below the crystal."]}, "run_times": {"this_property": ["Our DFT code, r²SCAN single point (40 atoms, 3×3×3 k-mesh): 15 s on 4 vCPUs (Intel Xeon Platinum 8259CL).", "Our DFT code, HSE06 single point with band energies (40 atoms, 3×3×3 k-mesh, bands at 2 k-points): 2.5 min on 16 vCPUs (AMD EPYC).", "Our DFT code, r²SCAN single point with band energies (40 atoms, 32 k-points, bands at 4 k-points): 28 s on 4 vCPUs (AMD EPYC).", "Our DFT code, r²SCAN DFPT Γ-point phonons, permittivity and Born charges with their ground state (40 atoms, 32 k-points, 32-point k-mesh for the density and further k-points of its own for the field's response): 2.5 min on 16 vCPUs (AMD EPYC).", "pydefect, finite-size charge corrections, 22 runs: 2 to 6 s each on 4 vCPUs (AMD EPYC), summing to 62 s.", "Its runs, timed or not, include those on the perfect crystal, and the semilocal search for the defect's structures."]}}